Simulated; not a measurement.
{"formula": "Rb2O", "space_group": "Fm-3m", "property": "shifts of the vibrations at Γ with pressure", "method": {"name": "harmonic modes at Γ, from force constants by displacements in r²SCAN+rVV10, in cells with 2% less and more volume, with the shape and atoms relaxed", "program": "The DFT code, with our own scripts for the modes and their slopes", "known_error": "In our tests on 14 insulators without moments, half of 62 measured slopes, all under 10 cm⁻¹ per GPa, were met within 0.4, and nine in ten within 1.1."}, "notes": ["A Grüneisen parameter is −d ln ν/d ln V, and a slope is that times the frequency over the bulk modulus, both at zero pressure and 0 K.", "In our tests, two codes' Grüneisen parameters differed by up to 0.15 for lines above 170 cm⁻¹, and mostly by up to 0.4 for those from 90 to 150, and none under 90 was compared. For a line near 90 cm⁻¹ that pressure softens fast, they were −5.9 and −4.4.", "Polar modes are taken at their transverse frequencies.", "The remaining notes are on the crystal's structure and ground state.", "The gap in r²SCAN+rVV10 is typically 20 to 30% too narrow, by our tests."], "values": {"highest_mode_slope_cm-1_per_GPa": 14.7, "highest_mode_gruneisen_parameter": 2.33, "least_gruneisen_parameter_of_modes_from_50_cm-1": 1.7, "modes": [{"frequency_cm-1": 113, "symmetry": "T2g", "allowed_in": "Raman", "gruneisen_parameter": 1.7, "slope_cm-1_per_GPa": 6.3, "kinetic_energy_and_motion": "Rb 100%"}, {"frequency_cm-1": 190, "symmetry": "T1u", "allowed_in": "infrared", "gruneisen_parameter": 2.33, "slope_cm-1_per_GPa": 14.7, "kinetic_energy_and_motion": "O 91%; stretches Rb–O"}], "bulk_modulus_GPa": 30}, "structure": {"cell": {"a": 6.691}, "sites": [["Rb", "8c", 0.25, 0.25, 0.25], ["O", "4a", 0, 0, 0]], "relaxed_in": "r²SCAN+rVV10", "starting_structure": "a measured one from the Crystallography Open Database"}, "ground_state": {"method": "r²SCAN+rVV10", "program": "dft", "energy_above_hull_meV_per_atom": 0, "magnetic_order": "none"}, "notes_on_the_results": {"notes": ["A separate calculation of its harmonic spectrum, by frozen waves, found no imaginary mode at its own wavevectors."]}, "run_times": {"this_property": ["r²SCAN+rVV10 relaxation in a fixed cell, 3 runs (3 atoms, 8×8×8 k-mesh, 1 step): 4 to 5 s each on 4 vCPUs (AMD EPYC), summing to 13 s.", "r²SCAN+rVV10 finite-difference Γ-point phonons with their ground state, 3 runs (3 atoms, 6×6×6 k-mesh): 11 to 15 s each on 4 vCPUs (Intel Xeon), summing to 37 s.", "Together these used 3.3 vCPU-minutes."]}}